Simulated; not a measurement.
{"series": "Al(iPr-amd)(CH3)2* → Al(CH3)2* + iPr-amd* (iPr-amd is N,N'-diisopropylacetamidinate, C8H17N2), on the clean faces of conductors", "what_changes": "the face", "about": "These values are gathered from the members' own records, and the series may have further members that aren't given here. A pair of members is compared in the methods that have both. The methods disagree on it if two put it in opposite orders, each by more than any stated margin, and it's otherwise too close to tell if one is within that margin. Signs are counted likewise. A percentage is null where the mean size is within the margin. Agreement between methods doesn't show that they're right.", "quantities": [{"quantity": "the reaction's energy, in eV", "methods_and_checks": ["Plane-wave PAW DFT. rev-vdW-DF2 made the structures and vibrations, from starts that learned potentials proposed, and r²SCAN+rVV10, optB88-vdW and RPBE are single points on those structures. optB88-vdW is close kin to rev-vdW-DF2, so their agreement shows little, and RPBE has no dispersion, so it binds large fragments too weakly. A star marks what is adsorbed. Each fragment is alone in its cell on a clean face, where a film that grows is crowded and rough. Energies are electronic, with no zero-point energy unless they say so. Against 9 binding energies of H, O and small molecules on Ru, Rh and Ir, derived from measurements, the mean absolute error was 0.33 eV (29% of the mean size) in rev-vdW-DF2, 0.49 (43%) in r²SCAN+rVV10, 0.33 (29%) in optB88-vdW and 0.29 (25%) in RPBE. In rev-vdW-DF2, all of them were too strong. RPBE's error is mostly that of NH₃ and two alkanes, which it binds too weakly or not at all. In rev-vdW-DF2, 7 differences between them of over 0.2 eV (0.61 on average) were 25% off, and 100% had the right sign. So rev-vdW-DF2 missed our pass mark (0.2 eV and 25%, with differences under 50% off and 85% right in sign). Trends between faces are barely tested. No measured case had a halogen, a precursor or a large ligand, or was on Mo or a compound. In all 26 whole reactions that were checked against tabulated enthalpies (of metal halides, carbonyls and RuO₄), all four methods put the way from the gaseous precursor to the film too far uphill, by a mean 1.6 to 1.9 eV a molecule (47% to 57% of the mean size). Their spread doesn't show this error, and how it's shared among the steps is unknown."], "members": [{"member": "Co(0001)", "rev-vdW-DF2": -0.13, "r²SCAN+rVV10": -0.26, "RPBE": 0.86}, {"member": "CoAl(110)", "rev-vdW-DF2": -0.26, "r²SCAN+rVV10": -0.28, "optB88-vdW": -0.15, "RPBE": -0.31}, {"member": "Cu(111)", "rev-vdW-DF2": 0.74, "r²SCAN+rVV10": 0.55, "optB88-vdW": 0.86, "RPBE": 1.27}, {"member": "NiAl(100)", "rev-vdW-DF2": -0.44, "r²SCAN+rVV10": -0.4, "optB88-vdW": -0.41, "RPBE": -1.24}, {"member": "NiAl(110)", "rev-vdW-DF2": -0.24, "r²SCAN+rVV10": -0.37, "optB88-vdW": -0.11, "RPBE": 0.45}, {"member": "Ni₂Al₃(10-11)", "rev-vdW-DF2": -0.29, "r²SCAN+rVV10": -0.35, "optB88-vdW": -0.17, "RPBE": -1.02}, {"member": "η₂-CuAl(001)", "rev-vdW-DF2": -0.44, "r²SCAN+rVV10": -0.52, "optB88-vdW": -0.3, "RPBE": -0.99}, {"member": "θ-CuAl₂(001)", "rev-vdW-DF2": -0.14, "r²SCAN+rVV10": -0.11, "optB88-vdW": -0.01, "RPBE": -0.82}, {"member": "θ-CuAl₂(101)", "rev-vdW-DF2": -0.01, "r²SCAN+rVV10": -0.08, "optB88-vdW": 0.05, "RPBE": -0.27}]}, {"quantity": "the barrier, as the rise from the reactants to the highest of them, the top and the products, in eV", "methods_and_checks": ["Plane-wave PAW DFT. rev-vdW-DF2 made the structures and vibrations, from starts that learned potentials proposed, and r²SCAN+rVV10, optB88-vdW and RPBE are single points on those structures. optB88-vdW is close kin to rev-vdW-DF2, so their agreement shows little, and RPBE has no dispersion, so it binds large fragments too weakly. A star marks what is adsorbed. Each fragment is alone in its cell on a clean face, where a film that grows is crowded and rough. Energies are electronic, with no zero-point energy unless they say so. Against 15 barriers of small molecules on Ru, Rh, Ir and NiAl, derived from measurements (three are those of functionals that match molecular beams, one of them RPBE), the mean absolute error was 0.41 eV (46% of the mean size) in rev-vdW-DF2, 0.50 (55%) in r²SCAN+rVV10, 0.35 (39%) in optB88-vdW and 0.16 (18%) in RPBE. On average rev-vdW-DF2 put the 7 from the gas 0.56 eV (77%) too low, the 5 splittings on the surface 0.29 eV (31%) too low and the 3 recombinations 0.28 eV (22%) too high. In rev-vdW-DF2, 29 differences between them of over 0.2 eV (0.87 on average) were 58% off, and 86% had the right sign. So rev-vdW-DF2 missed our pass mark (0.2 eV and 25%, with differences under 50% off and 85% right in sign). RPBE met it. Trends between faces are barely tested. No measured case had a halogen, a precursor or a large ligand, or was on Mo or a silicide. In all 26 whole reactions that were checked against tabulated enthalpies (of metal halides, carbonyls and RuO₄), all four methods put the way from the gaseous precursor to the film too far uphill, by a mean 1.6 to 1.9 eV a molecule (47% to 57% of the mean size). Their spread doesn't show this error, and how it's shared among the steps is unknown."], "members": [{"member": "Co(0001)", "note": "On the lowest proposed path DFT couldn't converge this step's saddle, so the barrier is only an estimate, which may be too high or too low. The top changes the cell's moment by -2.9 μB in rev-vdW-DF2, but by +0.2 in r²SCAN+rVV10, so their magnetic states may differ. ", "r²SCAN+rVV10": 1.18, "optB88-vdW": 1.38, "RPBE": 2.88}, {"member": "CoAl(110)", "rev-vdW-DF2": 0.1, "r²SCAN+rVV10": 0.1, "optB88-vdW": 0.1, "RPBE": 0.01}, {"member": "Cu(111)", "rev-vdW-DF2": 0.85, "r²SCAN+rVV10": 0.68, "optB88-vdW": 0.94, "RPBE": 1.73}, {"member": "NiAl(100)", "rev-vdW-DF2": 0.61, "r²SCAN+rVV10": 0.69, "optB88-vdW": 0.59, "RPBE": 0.48}, {"member": "NiAl(110)", "r²SCAN+rVV10": 0.04, "optB88-vdW": 0.15}, {"member": "Ni₂Al₃(10-11)", "note": "The saddle's mode hardly changes the reacting Al–N distance, so it's mainly another motion, such as a turn, a slide or an approach to the slab. On a rigid slab the saddle has no imaginary mode, so its lowest one is left out of the rates. ", "rev-vdW-DF2": 0.55, "r²SCAN+rVV10": 0.57, "optB88-vdW": 0.63, "RPBE": 0.23}, {"member": "η₂-CuAl(001)", "rev-vdW-DF2": 0.1, "r²SCAN+rVV10": 0.04, "optB88-vdW": 0.17, "RPBE": 0.0}, {"member": "θ-CuAl₂(001)", "rev-vdW-DF2": 0.25, "r²SCAN+rVV10": 0.5, "optB88-vdW": 0.23, "RPBE": 0.0}, {"member": "θ-CuAl₂(101)", "rev-vdW-DF2": 0.18, "r²SCAN+rVV10": 0.16, "optB88-vdW": 0.19, "RPBE": 0.18}]}]}